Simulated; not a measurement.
{"formula": "ZrTe3O8", "space_group": "Ia-3", "property": "Bader charges", "method": {"name": "r²SCAN, with Bader's analysis of the density", "program": "our DFT code", "known_error": "In our tests on over 100 crystals, our DFT code's and VASP's mean charges of an element differed by 0.01 e in the median, and by about 0.3 e at most, in perchlorates, where our DFT code's match a calculation with all the electrons."}, "notes": ["A Bader charge is not an oxidation state: in a salt it's usually smaller, and in an alloy it also counts how the atoms share the space.", "Our own script averages the atoms' charges, and gives any maximum of the density on a bond between two like atoms of a non-metal or metalloid to those atoms.", "The values leave out spin–orbit coupling.", "The remaining notes are on the crystal's structure and ground state.", "The gap in r²SCAN is typically 20 to 30% too narrow, by our tests.", "With spin–orbit coupling a gap in r²SCAN is usually too narrow, so it needn't be nearer the real one than the gap without."], "caution": "The crystal's structure or ground state is in some doubt; see the notes after the results.", "structure": {"cell": {"a": 11.391}, "sites": [["Zr", "8a", 0, 0, 0], ["Te", "24d", 0.203, 0, 0.25], ["O", "16c", 0.1667, 0.1667, 0.1667], ["O", "48e", 0.0637, 0.1394, 0.5996]], "relaxed_in": "r²SCAN", "starting_structure": "a measured one from the Crystallography Open Database"}, "values": {"mean_charges_e": {"Zr": 2.76, "Te": 2.43, "O": -1.26}, "mean_basin_volumes_Å3": {"Zr": 9.9, "Te": 18.4, "O": 15.0}}, "ground_state": {"method": "r²SCAN", "program": "our DFT code", "energy_above_hull_meV_per_atom": 0, "magnetic_order": "none"}, "notes_on_the_results": {"notes": ["The remaining notes are on the crystal's structure and ground state.", "The ground state's band edges weren't searched for again with spin–orbit coupling, so its gap with that may be too wide."]}, "run_times": {"this_property": ["Our DFT code, r²SCAN single point with Bader charges (48 atoms, 4×4×4 k-mesh): 22 s on 16 vCPUs (AMD EPYC)."]}}